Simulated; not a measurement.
{"material": "Sr₀.₅Pb₀.₅SnO₃/Ba₀.₅Sr₀.₅ZrO₃ on Ba₀.₅Sr₀.₅ZrO₃(001)", "family": "junctions of perovskite oxides", "design": {"substrate": "Ba0.5Sr0.5ZrO3", "face": "001", "first": "Sr0.5Pb0.5SnO3", "second": "Ba0.5Sr0.5ZrO3"}, "junction": "Sr₀.₅Pb₀.₅SnO₃/Ba₀.₅Sr₀.₅ZrO₃ on Ba₀.₅Sr₀.₅ZrO₃(001)", "structure": "perovskite", "substrate": "Ba₀.₅Sr₀.₅ZrO₃", "face": "(001)", "method": {"program": "dft", "version": "0.2.0 for most permittivities and relaxations of superlattices", "settings": "PAW at 520 eV. Each layer is relaxed in r²SCAN as a strained bulk crystal. Its band edges are those of a dielectric-dependent hybrid, which is PBE0 with its share of exact exchange set once to the inverse of the layer's electronic permittivity in r²SCAN. r²SCAN adds the shifts from a finer k-mesh and from spin–orbit coupling. The potentials at the atoms of an r²SCAN superlattice line up the two layers, whose middles are held while the interfaces relax, and the barriers are the mean of its two interfaces'."}, "check_against_measurements": {"summary": "The barrier for holes was compared with five measured junctions (Schafranek et al., 2011; Treske et al., 2015; Baniecki et al., 2017; Kim et al., 2019; Hoffmann et al., 2026), which are too few for a verdict. Two of the five are photoemission values that their authors think 0.3 and 0.4 eV too small, and two more junctions were left out since laboratories disagree. Its mean error was 0.58 eV in a value, more than the measured values' mean size of 0.34 eV, and 0.43 eV in a change between two junctions, which beats predicting no change (0.73 eV) only through one of the five. Two barriers calculated as 1.1 eV were measured as 0.16 and 0.30 eV, and one calculated as −0.54 eV as 0.15 eV. HSE06, which hadn't been chosen beforehand, did better on the same five, with 0.37 eV in a value and 0.16 eV in a change. The barrier for electrons did worse than predicting no change, with a mean error of 1.2 eV on six junctions, whose values were derived from valence offsets and gaps, or from tunnelling fits that their authors call underestimates (Kim et al., 2017 and 2019; Cho et al., 2021). Alloys and the gaps are unchecked.", "properties": {"barrier for holes": {"bar": "missed, with too few cases, an error in a change of 0.43 eV, against a bar of 0.35 and 0.73 for predicting no change, and an error in a value of 0.58 eV, against a bar of 0.17", "least_change_taken_as_resolved": "0.75 eV"}}, "failed": {"barrier for electrons": "an error in a change of 0.83 eV, against a bar of 0.13 and 0.27 for predicting no change"}}, "warnings": "An alloy is one small ordered cell, the interfaces are undoped, and the atoms don't vibrate. Whether a layer could be grown, or would relax its strain, separate or take another structure, is untested. Each bulk layer keeps a centre of inversion, so a ferroelectric is calculated unpolarised. The superlattice's free planes can polarise. In five junctions with a titanate, barring their moves in the plane changed the r²SCAN line-up by up to 0.05 eV. Relaxed in the DFT code's r²SCAN, eleven alloys' lattice constants lay from 0.1% below to 0.8% above the interpolated ones, so an alloy's strains can be out by that much. Two B cations in equal amounts are in rock-salt order, whose gap may be far from a random alloy's. The layers share an AO plane at one interface and a BO₂ plane at the other, and the barriers are the mean of the two. Those planes leave no charge even where the cations' valences differ, so any electron gas is left out.", "definitions": "The barrier for electrons is the second layer's conduction edge less the first's, and that for holes is the first's valence edge less the second's. Of the four methods, the last is the result, and the only one that the check against measurements speaks of. The substrate only sets the lattice in the plane. Strain is positive under tension, against a lattice that in an alloy is interpolated linearly between calculated ones.", "barriers_from_the_first_layer_into_the_second_eV": {"r²SCAN": {"electrons": 1.42, "holes": 0.554}, "HSE06": {"electrons": 1.581, "holes": 0.702}, "dielectric-dependent hybrid": {"electrons": 1.659, "holes": 0.808}, "that hybrid with spin–orbit coupling": {"electrons": 1.662, "holes": 0.809}}, "calculated_alignment": "straddling (type I)", "layers": [{"material": "Sr₀.₅Pb₀.₅SnO₃", "is_an_ordered_model_of_an_alloy": true, "strains_along_the_cell_vectors_in_the_plane_percent": [2.42, 2.42], "principal_strains_in_the_plane_percent": [2.42, 2.42], "strain_along_the_growth_percent": -2.0, "mean_bonds_A": {"Sn–O": 2.083}, "mean_B_O_B_angles_degrees": {"in the plane": 161.4, "across the plane": 155.6}, "electronic_permittivity_r2scan": 4.79, "share_of_exact_exchange": 0.209, "orbitals_of_the_edges_r2scan": {"valence": {"O 2p": 0.813, "Pb 6s": 0.178}, "conduction": {"O 2s": 0.143, "O 2p": 0.274, "Sn 5s": 0.528, "Sr 5s": 0.015, "Pb 6s": 0.036}}, "gap_eV": {"r²SCAN": 1.988, "HSE06": 2.66, "dielectric-dependent hybrid": 3.036, "that hybrid with spin–orbit coupling": 3.025}, "structure_before_relaxing_A": {"symbols": ["O", "O", "O", "O", "O", "O", "O", "O", "O", "O", "O", "O", "Sn", "Sn", "Sn", "Sn", "Sr", "Pb", "Sr", "Pb"], "cell": [[5.88, 0.0, 0.0], [0.0, 5.88, 0.0], [0.0, 0.0, 8.003292]], "positions": [[1.323, 1.617, -0.200082], [4.263, 1.323, 0.200082], [1.617, 4.557, -0.200082], [4.557, 4.263, 0.200082], [0.294, 0.0, 2.000823], [2.646, 2.94, 2.000823], [1.323, 1.617, 4.201728], [4.263, 1.323, 3.801564], [1.617, 4.557, 4.201728], [4.557, 4.263, 3.801564], [-0.294, 0.0, 6.002469], [3.234, 2.94, 6.002469], [0.0, 0.0, 0.0], [2.94, 2.94, 0.0], [0.0, 0.0, 4.001646], [2.94, 2.94, 4.001646], [2.94, 0.0, 2.000823], [0.0, 2.94, 2.000823], [2.94, 0.0, 6.002469], [0.0, 2.94, 6.002469]]}, "structure_after_relaxing_A": {"symbols": ["O", "O", "O", "O", "O", "O", "O", "O", "O", "O", "O", "O", "Sn", "Sn", "Sn", "Sn", "Sr", "Pb", "Sr", "Pb"], "cell": [[5.88, 0.0, 0.0], [0.0, 5.88, 0.0], [0.0, 0.0, 7.956253]], "positions": [[1.420749, 1.518689, 7.630944], [4.318034, 1.382269, 0.325764], [1.561966, 4.497731, 7.63049], [4.459251, 4.361311, 0.32531], [0.444983, 0.022238, 1.989063], [2.530072, 3.010076, 1.989063], [1.420749, 1.518689, 4.303436], [4.318034, 1.382269, 3.652363], [1.561966, 4.497731, 4.30389], [4.459251, 4.361311, 3.652817], [5.435017, -0.022238, 5.96719], [3.349928, 2.869924, 5.96719], [0.0, 0.0, -0.0], [2.94, 2.94, -0.0], [0.0, 0.0, 3.978127], [2.94, 2.94, 3.978127], [2.959467, -0.086931, 1.989063], [-0.132188, 2.890249, 1.989063], [2.920533, 0.086931, 5.96719], [0.132188, 2.989751, 5.96719]]}}, {"material": "Ba₀.₅Sr₀.₅ZrO₃", "is_an_ordered_model_of_an_alloy": true, "strains_along_the_cell_vectors_in_the_plane_percent": [0.0, 0.0], "principal_strains_in_the_plane_percent": [0.0, 0.0], "strain_along_the_growth_percent": 0.06, "mean_bonds_A": {"Zr–O": 2.102}, "mean_B_O_B_angles_degrees": {"in the plane": 164.9, "across the plane": 162.2}, "electronic_permittivity_r2scan": 4.37, "share_of_exact_exchange": 0.229, "orbitals_of_the_edges_r2scan": {"valence": {"O 2p": 0.995}, "conduction": {"O 2p": 0.019, "Zr 4d": 0.981}}, "gap_eV": {"r²SCAN": 3.962, "HSE06": 4.942, "dielectric-dependent hybrid": 5.503, "that hybrid with spin–orbit coupling": 5.496}, "structure_before_relaxing_A": {"symbols": ["O", "O", "O", "O", "O", "O", "O", "O", "O", "O", "O", "O", "Zr", "Zr", "Zr", "Zr", "Ba", "Sr", "Ba", "Sr"], "cell": [[5.88, 0.0, 0.0], [0.0, 5.88, 0.0], [0.0, 0.0, 8.315]], "positions": [[1.323, 1.617, -0.207889], [4.263, 1.323, 0.207889], [1.617, 4.557, -0.207889], [4.557, 4.263, 0.207889], [0.29398, 0.0, 2.07875], [2.64602, 2.94, 2.07875], [1.323, 1.617, 4.365389], [4.263, 1.323, 3.949611], [1.617, 4.557, 4.365389], [4.557, 4.263, 3.949611], [-0.29398, 0.0, 6.23625], [3.23398, 2.94, 6.23625], [0.0, 0.0, 0.0], [2.94, 2.94, 0.0], [0.0, 0.0, 4.1575], [2.94, 2.94, 4.1575], [2.94, 0.0, 2.07875], [0.0, 2.94, 2.07875], [2.94, 0.0, 6.23625], [0.0, 2.94, 6.23625]]}, "structure_after_relaxing_A": {"symbols": ["O", "O", "O", "O", "O", "O", "O", "O", "O", "O", "O", "O", "Zr", "Zr", "Zr", "Zr", "Ba", "Sr", "Ba", "Sr"], "cell": [[5.88, 0.0, 0.0], [0.0, 5.88, 0.0], [0.0, 0.0, 8.320197]], "positions": [[1.317012, 1.623111, 8.009708], [4.28712, 1.347071, 0.016432], [1.59288, 4.532929, 8.303765], [4.562988, 4.256889, 0.31049], [0.19036, 0.260684, 2.080049], [2.66041, 2.770754, 2.080049], [1.317012, 1.623111, 4.470588], [4.28712, 1.347071, 4.143666], [1.59288, 4.532929, 4.176531], [4.562988, 4.256889, 3.849609], [5.68964, -0.260684, 6.240148], [3.21959, 3.109246, 6.240148], [-0.0, 0.0, 0.0], [2.94, 2.94, 0.0], [-0.0, 0.0, 4.160099], [2.94, 2.94, 4.160099], [2.973839, -0.037858, 2.080049], [0.04329, 2.884659, 2.080049], [2.906161, 0.037858, 6.240148], [-0.04329, 2.995341, 6.240148]]}}], "superlattice": {"thicknesses_A": {"Ba₀.₅Sr₀.₅ZrO₃": 22.9, "Sr₀.₅Pb₀.₅SnO₃": 25.9}, "atoms_held": [1, 3, 6, 8, 11, 14, 17, 20, 23, 26, 29, 31, 34, 36, 39, 42, 45, 48, 51, 53, 56, 59, 63, 66, 70, 73, 76, 79, 82, 85, 89, 92, 95, 98, 102, 105, 108, 111, 115, 118], "structure_before_relaxing_A": {"symbols": ["O", "O", "O", "O", "O", "O", "O", "O", "O", "O", "O", "O", "O", "O", "O", "O", "O", "O", "O", "O", "O", "O", "O", "O", "O", "O", "O", "O", "O", "O", "O", "O", "O", "Zr", "Zr", "Zr", "Zr", "Zr", "Zr", "Zr", "Zr", "Zr", "Zr", "Zr", "Ba", "Ba", "Ba", "Sr", "Sr", "Sr", "Ba", "Ba", "Sr", "Sr", "Sr", "O", "O", "O", "O", "O", "O", "O", "O", "O", "O", "O", "O", "O", "O", "O", "O", "O", "O", "O", "O", "O", "O", "O", "O", "O", "O", "O", "O", "O", "O", "O", "O", "O", "O", "O", "O", "O", "O", "O", "Sn", "Sn", "Sn", "Sn", "Sn", "Sn", "Sn", "Sn", "Sn", "Sn", "Sn", "Sn", "Sn", "Sr", "Sr", "Sr", "Pb", "Pb", "Pb", "Sr", "Sr", "Sr", "Sr", "Pb", "Pb", "Pb"], "cell": [[5.88, 0.0, 0.0], [0.0, 5.88, 0.0], [0.0, 0.0, 48.738364]], "positions": [[1.317012, 1.623111, 48.427875], [1.317012, 1.623111, 8.009708], [1.317012, 1.623111, 16.329905], [4.28712, 1.347071, 8.336629], [4.28712, 1.347071, 16.656826], [1.59288, 4.532929, 48.721932], [1.59288, 4.532929, 8.303765], [1.59288, 4.532929, 16.623962], [4.562988, 4.256889, 8.630687], [4.562988, 4.256889, 16.950884], [0.19036, 0.260684, 2.080049], [0.19036, 0.260684, 10.400246], [0.19036, 0.260684, 18.720443], [2.66041, 2.770754, 2.080049], [2.66041, 2.770754, 10.400246], [2.66041, 2.770754, 18.720443], [1.317012, 1.623111, 4.470588], [1.317012, 1.623111, 12.790785], [1.317012, 1.623111, 21.110982], [4.28712, 1.347071, 4.143666], [4.28712, 1.347071, 12.463863], [4.28712, 1.347071, 20.78406], [1.59288, 4.532929, 4.176531], [1.59288, 4.532929, 12.496728], [1.59288, 4.532929, 20.816925], [4.562988, 4.256889, 3.849609], [4.562988, 4.256889, 12.169806], [4.562988, 4.256889, 20.490003], [5.68964, 5.619316, 6.240148], [5.68964, 5.619316, 14.560345], [3.21959, 3.109246, 6.240148], [3.21959, 3.109246, 14.560345], [3.21959, 3.109246, 22.880542], [0.0, 0.0, -0.0], [0.0, 0.0, 8.320197], [0.0, 0.0, 16.640394], [2.94, 2.94, 8.320197], [2.94, 2.94, 16.640394], [0.0, 0.0, 4.160099], [0.0, 0.0, 12.480296], [0.0, 0.0, 20.800493], [2.94, 2.94, 4.160099], [2.94, 2.94, 12.480296], [2.94, 2.94, 20.800493], [2.973839, 5.842142, 2.080049], [2.973839, 5.842142, 10.400246], [2.973839, 5.842142, 18.720443], [0.04329, 2.884659, 2.080049], [0.04329, 2.884659, 10.400246], [0.04329, 2.884659, 18.720443], [2.906161, 0.037858, 6.240148], [2.906161, 0.037858, 14.560345], [5.83671, 2.995341, 6.240148], [5.83671, 2.995341, 14.560345], [5.83671, 2.995341, 22.880542], [1.420749, 1.518689, 24.544296], [1.420749, 1.518689, 32.500549], [1.420749, 1.518689, 40.456802], [4.318034, 1.382269, 25.195369], [4.318034, 1.382269, 33.151622], [4.318034, 1.382269, 41.107875], [4.318034, 1.382269, 0.325764], [1.561966, 4.497731, 24.543842], [1.561966, 4.497731, 32.500095], [1.561966, 4.497731, 40.456348], [4.459251, 4.361311, 25.194915], [4.459251, 4.361311, 33.151168], [4.459251, 4.361311, 41.107421], [4.459251, 4.361311, 0.32531], [0.444983, 0.022238, 26.858668], [0.444983, 0.022238, 34.814921], [0.444983, 0.022238, 42.771174], [2.530072, 3.010076, 26.858668], [2.530072, 3.010076, 34.814921], [2.530072, 3.010076, 42.771174], [1.420749, 1.518689, 29.173041], [1.420749, 1.518689, 37.129294], [1.420749, 1.518689, 45.085547], [4.318034, 1.382269, 28.521968], [4.318034, 1.382269, 36.478221], [4.318034, 1.382269, 44.434474], [1.561966, 4.497731, 29.173495], [1.561966, 4.497731, 37.129748], [1.561966, 4.497731, 45.086001], [4.459251, 4.361311, 28.522422], [4.459251, 4.361311, 36.478675], [4.459251, 4.361311, 44.434928], [5.435017, 5.857762, 22.880542], [5.435017, 5.857762, 30.836795], [5.435017, 5.857762, 38.793048], [5.435017, 5.857762, 46.749301], [3.349928, 2.869924, 30.836795], [3.349928, 2.869924, 38.793048], [3.349928, 2.869924, 46.749301], [0.0, 0.0, 24.869605], [0.0, 0.0, 32.825858], [0.0, 0.0, 40.782111], [2.94, 2.94, 24.869605], [2.94, 2.94, 32.825858], [2.94, 2.94, 40.782111], [2.94, 2.94, -0.0], [0.0, 0.0, 28.847732], [0.0, 0.0, 36.803985], [0.0, 0.0, 44.760238], [2.94, 2.94, 28.847732], [2.94, 2.94, 36.803985], [2.94, 2.94, 44.760238], [2.959467, 5.793069, 26.858668], [2.959467, 5.793069, 34.814921], [2.959467, 5.793069, 42.771174], [5.747812, 2.890249, 26.858668], [5.747812, 2.890249, 34.814921], [5.747812, 2.890249, 42.771174], [2.920533, 0.086931, 22.880542], [2.920533, 0.086931, 30.836795], [2.920533, 0.086931, 38.793048], [2.920533, 0.086931, 46.749301], [0.132188, 2.989751, 30.836795], [0.132188, 2.989751, 38.793048], [0.132188, 2.989751, 46.749301]]}, "structure_after_relaxing_A": {"symbols": ["O", "O", "O", "O", "O", "O", "O", "O", "O", "O", "O", "O", "O", "O", "O", "O", "O", "O", "O", "O", "O", "O", "O", "O", "O", "O", "O", "O", "O", "O", "O", "O", "O", "Zr", "Zr", "Zr", "Zr", "Zr", "Zr", "Zr", "Zr", "Zr", "Zr", "Zr", "Ba", "Ba", "Ba", "Sr", "Sr", "Sr", "Ba", "Ba", "Sr", "Sr", "Sr", "O", "O", "O", "O", "O", "O", "O", "O", "O", "O", "O", "O", "O", "O", "O", "O", "O", "O", "O", "O", "O", "O", "O", "O", "O", "O", "O", "O", "O", "O", "O", "O", "O", "O", "O", "O", "O", "O", "O", "Sn", "Sn", "Sn", "Sn", "Sn", "Sn", "Sn", "Sn", "Sn", "Sn", "Sn", "Sn", "Sn", "Sr", "Sr", "Sr", "Pb", "Pb", "Pb", "Sr", "Sr", "Sr", "Sr", "Pb", "Pb", "Pb"], "cell": [[5.88, 0.0, 0.0], [0.0, 5.88, 0.0], [0.0, 0.0, 48.738364]], "positions": [[1.45234, 1.533249, 48.504837], [1.317012, 1.623111, 8.009708], [1.319848, 1.617867, 16.342016], [4.28712, 1.347071, 8.336629], [4.299877, 1.361421, 16.71295], [1.614056, 4.508832, 48.596127], [1.59288, 4.532929, 8.303765], [1.590907, 4.532063, 16.571128], [4.562988, 4.256889, 8.630687], [4.556036, 4.26001, 16.944611], [0.253374, 0.156387, 2.094765], [0.19036, 0.260684, 10.400246], [0.243322, 0.194882, 18.727145], [2.604236, 2.869435, 2.078523], [2.66041, 2.770754, 10.400246], [2.610323, 2.862427, 18.731698], [1.321433, 1.611317, 4.451863], [1.317012, 1.623111, 12.790785], [1.327128, 1.636319, 21.093791], [4.304021, 1.357399, 4.077558], [4.28712, 1.347071, 12.463863], [4.268245, 1.321113, 20.657424], [1.59308, 4.527691, 4.269584], [1.59288, 4.532929, 12.496728], [1.657819, 4.591639, 21.020543], [4.560872, 4.249944, 3.870924], [4.562988, 4.256889, 12.169806], [4.624297, 4.219624, 20.498317], [5.66656, 5.637606, 6.246134], [5.68964, 5.619316, 14.560345], [3.232782, 3.077201, 6.236071], [3.21959, 3.109246, 14.560345], [3.334021, 2.925871, 22.858476], [0.007411, -0.048824, 0.040032], [0.0, 0.0, 8.320197], [0.000578, -0.015514, 16.644376], [2.94, 2.94, 8.320197], [2.92743, 2.94272, 16.643524], [-0.001902, -0.022776, 4.170493], [0.0, 0.0, 12.480296], [0.006929, 0.018911, 20.811688], [2.927824, 2.941555, 4.159529], [2.94, 2.94, 12.480296], [2.960237, 2.952581, 20.807335], [2.95747, 5.839735, 2.084474], [2.973839, 5.842142, 10.400246], [2.969538, 5.829141, 18.733505], [-0.013433, 2.816685, 2.092984], [0.04329, 2.884659, 10.400246], [0.007891, 2.840196, 18.704665], [2.910264, 0.042423, 6.243745], [2.906161, 0.037858, 14.560345], [5.84081, 2.995183, 6.233863], [5.83671, 2.995341, 14.560345], [5.910367, 3.082613, 22.848048], [1.362737, 1.569176, 24.502524], [1.420749, 1.518689, 32.500549], [1.418625, 1.524556, 40.451166], [4.242563, 1.298755, 25.085366], [4.318034, 1.382269, 33.151622], [4.330123, 1.397499, 41.111715], [4.387317, 1.439344, 0.255002], [1.600334, 4.534421, 24.534041], [1.561966, 4.497731, 32.500095], [1.56149, 4.503055, 40.461141], [4.537054, 4.277604, 25.145301], [4.459251, 4.361311, 33.151168], [4.445514, 4.380583, 41.10587], [4.505823, 4.318505, 0.335949], [0.420746, -0.140208, 26.844961], [0.444983, 0.022238, 34.814921], [0.444042, 0.114863, 42.763825], [2.547074, 3.025824, 26.840919], [2.530072, 3.010076, 34.814921], [2.535414, 2.993072, 42.772625], [1.416954, 1.508687, 29.14793], [1.420749, 1.518689, 37.129294], [1.425045, 1.529536, 45.091214], [4.269907, 1.327556, 28.539199], [4.318034, 1.382269, 36.478221], [4.341739, 1.412896, 44.449615], [1.548409, 4.478599, 29.160154], [1.561966, 4.497731, 37.129748], [1.611187, 4.550453, 45.051661], [4.470913, 4.338441, 28.514587], [4.459251, 4.361311, 36.478675], [4.454987, 4.379374, 44.451128], [5.496508, 5.75291, 22.857394], [5.439478, 5.78812, 30.833521], [5.435017, 5.857762, 38.793048], [5.504025, 5.999499, 46.731799], [3.342016, 2.876729, 30.831486], [3.349928, 2.869924, 38.793048], [3.342651, 2.896873, 46.759096], [0.004941, 0.028046, 24.845532], [0.0, 0.0, 32.825858], [-0.000483, -0.009914, 40.776838], [2.927722, 2.934764, 24.843267], [2.94, 2.94, 32.825858], [2.939927, 2.947667, 40.783821], [2.968209, 2.936942, 0.044949], [-0.008718, 0.030519, 28.842113], [0.0, 0.0, 36.803985], [0.011775, -0.039681, 44.745247], [2.945281, 2.922066, 28.837488], [2.94, 2.94, 36.803985], [2.932911, 2.959412, 44.766588], [2.960675, 5.772777, 26.82634], [2.959467, 5.793069, 34.814921], [2.963481, 5.799974, 42.782427], [5.799095, 3.082571, 26.851299], [5.747812, 2.890249, 34.814921], [5.74625, 2.794204, 42.769231], [2.923022, 0.134829, 22.8601], [2.917274, 0.091105, 30.822624], [2.920533, 0.086931, 38.793048], [2.934804, 0.073826, 46.749231], [0.135239, 3.064065, 30.832699], [0.132188, 2.989751, 38.793048], [0.057524, 2.737215, 46.768384]]}}, "run_times": ["r²SCAN relaxation of a strained layer in the DFT code, 4 runs (20 atoms): 32 to 113 s each on 16 vCPUs (AMD EPYC).", "r²SCAN bands and permittivity of a strained layer in the DFT code, 2 runs (20 atoms): 72 to 124 s each on 16 vCPUs (AMD EPYC).", "r²SCAN, HSE06, dielectric-dependent hybrid and spin–orbit levels of a strained layer in the DFT code, 2 runs (20 atoms): 128 to 147 s each on 16 vCPUs (AMD EPYC).", "r²SCAN relaxation of the superlattice (120 atoms): 217 s on 16 vCPUs (AMD EPYC)."]}